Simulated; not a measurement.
{"material": "amorphous SiO₂/largely crystalline HfO₂ with an oxide layer of Pa", "family": "dipole layers between amorphous silica and largely crystalline hafnia", "design": {"dopant": "Pa", "codopant": null, "share": 50}, "added_cations_1e14_per_cm2": {"Pa": 7.26}, "method": "Learned potentials made this structure. NEP89 quenched the two films, and PET-MAD relaxed them, and then, with every mass set to 25 u, melted the middle of the stack at 5000 K, held it at 3200 K for 4.5 ps, cooled it to 1400 K in 9 ps and then to 100 K, and relaxed it. r²SCAN at 500 eV (PAW, Γ point, dipole correction) then relaxed it for up to 12 steps, towards 0.12 eV/Å. Atoms tagged 0 stayed where the potentials put them, and those tagged 2 moved as one body. The undoped stacks' and crystalline oxides' values were calculated beforehand in the DFT code, with the same PAW files. A threshold shift is the vacuum step of a blank, which is the same stack with a layer of HfO₂, less this stack's.", "check_against_measurements": "This method missed its check: for six elements, differences between mean shifts were 0.32 V off, where 0.25 was allowed and predicting no change gives 0.44. That supports a large change's direction, and not its size. The other quantities are unchecked. No measured shift was compared for Pa.", "limits": "There is no silicon channel, gate metal or fixed charge, and the layer was put at the interface by hand. The potentials have no explicit long-range electrostatics. PET-MAD's energies favour large dipoles more than r²SCAN's do, so it probably exaggerates differences between layers. The slab's free faces can set its gap. The melt's height is fixed by an assumed volume for each oxide, which the added thickness mostly repeats.", "note": "This is one small glass. Its step scatters from glass to glass by 0.6 to 1.2 V, depending on the layer, so only the mean of many is a prediction. A state's shares are as the DFT code divides it among the atoms, and another division would give other shares.", "zero_of_the_shifts": "The blank only adds HfO₂ to HfO₂, which should shift nothing, yet its vacuum step lies 0.26 ± 0.05 V from that of the stack with no layer, for an unknown cause. So the zero of these shifts is unsure by about that much, and those from the blank were mostly more negative than the measured ones.", "threshold_shift_of_all_cells_V": {"mean": -0.263, "standard_error": 0.056, "cells": 127, "mean_from_the_stack_with_no_layer": 0.001}, "r2SCAN": {"vacuum_step_hafnia_less_silica_eV": -0.416, "slab_gap_eV": 1.824, "highest_filled_state_shares": {"Si": 0.0, "O": 0.94, "Hf": 0.06, "Pa": 0.0}, "lowest_empty_state_shares": {"Si": 0.0, "O": 0.09, "Hf": 0.0, "Pa": 0.9}, "threshold_shift_V": -0.744, "largest_force_left_eV_per_angstrom": 0.099, "dopants": {"Pa": {"effective_coordination_number": 5.0, "oxygen_bond_angstrom": 2.155, "share_of_its_oxygens_on_Si": 0.38, "share_of_its_oxygens_on_Hf": 0.67}}, "Si_O_Si_bridges": 38, "oxygens_on_one_Si": 20, "O_O_bonds": 0}, "structure_from_the_learned_potentials": {"cell_angstrom": [10.5, 10.5, 30.0], "elements": "Si Si O O Si O Si O Si Si O O O O O O Si O O Si O O Si O O O O O Si O O O O Si O O Si Si O O Si O Si Si O O Si Si O O O O O O Si O O O O O O O Si O O Si O Si Si O O Si O O O O O O Hf O Hf O O O Hf O O O O O O O Hf O O Hf O O O Hf O Hf Hf Hf Hf O Hf O Hf Hf O Hf O O O O O Hf O O Hf Hf O O Hf Hf O O O O O O O O O Hf Hf O O O Hf O Hf Hf O O O O O O O O Pa Pa O O Pa O O O Pa O O O O Pa Pa Pa Pa O O O", "tags": "0101000011100001110111100100111111100110000111000101011000111001111011102221111221112111112212221111212212212112212121122121211112111222112111121111111111111111111111111111", "positions_angstrom": [[4.026, 0.804, 6.096], [9.227, 4.077, 10.71], [7.85, 9.579, 5.249], [2.637, 8.142, 15.195], [6.425, 9.243, 6.007], [7.815, 1.216, 8.463], [9.622, 6.257, 5.925], [5.628, 2.714, 8.743], [1.751, 7.761, 13.889], [2.84, 1.8, 10.878], [10.449, 4.472, 9.721], [0.784, 2.546, 5.405], [5.471, 4.987, 5.456], [0.204, 5.222, 5.224], [9.85, 6.064, 7.543], [6.535, 7.657, 9.708], [7.053, 2.25, 9.47], [1.722, 9.89, 9.454], [6.724, 6.075, 7.517], [5.884, 6.484, 8.873], [9.919, 0.366, 12.056], [3.512, 4.508, 9.931], [9.833, 1.769, 12.907], [9.876, 7.841, 5.578], [8.093, 5.905, 5.415], [10.189, 7.539, 11.671], [2.8, 4.302, 5.344], [1.184, 4.244, 7.417], [3.924, 7.318, 15.805], [6.72, 1.643, 10.951], [4.273, 6.832, 8.786], [2.177, 1.931, 9.394], [2.202, 8.741, 12.672], [4.8, 4.077, 9.003], [5.941, 5.049, 9.607], [3.598, 0.368, 7.629], [8.024, 10.09, 8.373], [3.072, 6.129, 9.671], [3.194, 6.314, 16.886], [4.524, 2.376, 5.939], [1.084, 0.961, 5.708], [5.212, 10.276, 5.623], [9.383, 9.387, 5.819], [7.064, 8.723, 10.773], [8.647, 5.455, 11.293], [4.248, 1.081, 10.51], [1.238, 4.073, 5.805], [2.177, 0.593, 8.418], [4.113, 4.438, 7.596], [0.226, 8.215, 14.194], [6.049, 7.687, 5.608], [2.939, 6.638, 11.174], [2.629, 0.649, 5.227], [8.202, 9.541, 9.889], [5.462, 0.763, 11.519], [6.734, 9.429, 7.609], [9.28, 9.691, 7.424], [1.032, 0.646, 7.295], [8.114, 3.411, 9.748], [9.739, 3.03, 11.856], [1.647, 6.296, 8.911], [10.432, 10.447, 5.126], [4.257, 4.004, 6.039], [0.656, 1.822, 13.931], [2.997, 3.622, 14.672], [8.819, 6.773, 12.237], [8.524, 6.264, 13.731], [0.467, 5.274, 8.437], [9.582, 4.672, 16.484], [5.934, 9.72, 11.363], [7.531, 7.77, 15.65], [6.55, 6.152, 5.922], [5.299, 9.887, 24.062], [7.764, 8.468, 22.719], [2.749, 10.01, 24.175], [10.215, 6.104, 16.11], [3.912, 3.991, 18.235], [0.08, 1.343, 22.175], [10.357, 4.61, 19.881], [10.272, 10.038, 24.218], [9.6, 1.464, 23.865], [5.81, 10.143, 20.491], [10.497, 8.287, 22.169], [10.152, 0.408, 18.454], [9.367, 4.801, 23.732], [6.183, 7.977, 18.336], [1.17, 6.733, 20.392], [3.892, 6.488, 19.916], [5.694, 2.878, 16.398], [0.002, 4.856, 22.022], [2.86, 6.668, 24.103], [7.788, 4.616, 22.548], [4.774, 4.704, 20.152], [0.364, 3.127, 24.012], [8.233, 6.493, 24.193], [6.52, 10.072, 22.492], [8.63, 9.985, 20.534], [9.614, 2.69, 19.698], [5.23, 5.092, 22.092], [6.954, 5.834, 14.965], [5.328, 1.411, 22.256], [4.839, 1.339, 19.914], [4.004, 8.35, 23.613], [1.693, 3.123, 22.486], [1.018, 1.435, 19.675], [2.516, 8.377, 22.199], [1.405, 10.073, 22.569], [1.269, 5.049, 18.356], [4.055, 1.164, 23.866], [8.286, 1.036, 19.236], [4.874, 0.449, 17.87], [9.426, 8.143, 23.77], [0.173, 6.553, 24.074], [3.323, 1.045, 15.436], [2.594, 4.915, 22.258], [6.569, 4.68, 19.332], [5.581, 1.854, 24.874], [5.075, 8.25, 19.953], [3.392, 8.692, 18.771], [8.451, 3.073, 24.574], [6.73, 6.442, 22.675], [7.482, 6.465, 18.788], [7.839, 0.983, 23.144], [2.072, 0.781, 11.9], [4.123, 5.051, 23.767], [2.283, 6.915, 18.716], [1.608, 1.992, 17.636], [2.944, 0.848, 19.409], [5.174, 8.346, 22.016], [3.28, 3.128, 23.936], [6.363, 0.276, 15.285], [6.661, 5.598, 16.992], [5.448, 5.888, 12.157], [5.352, 6.88, 24.05], [2.534, 1.259, 22.344], [1.487, 6.577, 22.505], [2.693, 1.855, 13.736], [4.124, 2.997, 20.696], [5.812, 4.406, 24.554], [1.416, 3.271, 20.444], [7.023, 3.606, 17.622], [4.848, 6.454, 14.783], [6.641, 9.289, 16.656], [6.641, 2.921, 23.634], [1.016, 10.018, 20.514], [4.69, 8.644, 16.338], [8.237, 4.254, 15.657], [6.15, 4.101, 13.989], [3.017, 3.027, 11.965], [9.153, 6.397, 20.057], [2.061, 6.185, 13.669], [4.96, 1.264, 12.988], [3.111, 10.353, 17.21], [9.833, 8.172, 16.13], [0.272, 3.61, 16.189], [6.591, 6.911, 20.597], [10.006, 8.532, 19.862], [8.927, 10.052, 15.888], [7.457, 10.31, 18.054], [6.575, 2.193, 19.226], [0.746, 9.37, 11.322], [0.838, 8.169, 18.049], [8.614, 1.771, 13.97], [1.049, 10.21, 16.192], [7.719, 7.952, 11.992], [10.173, 1.26, 16.309], [6.451, 2.14, 14.582], [3.809, 5.316, 12.762], [2.494, 3.926, 16.869], [8.456, 2.139, 17.201], [8.776, 7.958, 18.028], [9.01, 4.757, 18.042]]}, "structure_after_r2SCAN": {"cell_angstrom": [10.5, 10.5, 30.0], "elements": "Si Si O O Si O Si O Si Si O O O O O O Si O O Si O O Si O O O O O Si O O O O Si O O Si Si O O Si O Si Si O O Si Si O O O O O O Si O O O O O O O Si O O Si O Si Si O O Si O O O O O O Hf O Hf O O O Hf O O O O O O O Hf O O Hf O O O Hf O Hf Hf Hf Hf O Hf O Hf Hf O Hf O O O O O Hf O O Hf Hf O O Hf Hf O O O O O O O O O Hf Hf O O O Hf O Hf Hf O O O O O O O O Pa Pa O O Pa O O O Pa O O O O Pa Pa Pa Pa O O O", "tags": "0101000011100001110111100100111111100110000111000101011000111001111011102221111221112111112212221111212212212112212121122121211112111222112111121111111111111111111111111111", "positions_angstrom": [[4.026, 0.804, 6.096], [9.242, 4.083, 10.702], [7.85, 9.579, 5.249], [2.675, 8.135, 15.152], [6.425, 9.243, 6.007], [7.815, 1.216, 8.463], [9.622, 6.257, 5.925], [5.628, 2.714, 8.743], [1.808, 7.721, 13.839], [2.856, 1.785, 10.849], [10.459, 4.447, 9.706], [0.784, 2.546, 5.405], [5.471, 4.987, 5.456], [0.204, 5.222, 5.224], [9.85, 6.064, 7.543], [6.551, 7.643, 9.701], [7.051, 2.244, 9.471], [1.718, 9.899, 9.459], [6.724, 6.075, 7.517], [5.884, 6.477, 8.873], [9.956, 0.396, 12.048], [3.525, 4.483, 9.926], [9.9, 1.8, 12.901], [9.876, 7.841, 5.578], [8.093, 5.905, 5.415], [10.214, 7.578, 11.633], [2.8, 4.302, 5.344], [1.184, 4.244, 7.417], [3.969, 7.306, 15.749], [6.7, 1.616, 10.941], [4.274, 6.818, 8.779], [2.171, 1.937, 9.381], [2.253, 8.694, 12.606], [4.807, 4.075, 8.995], [5.945, 5.045, 9.61], [3.598, 0.368, 7.629], [8.024, 10.09, 8.373], [3.085, 6.102, 9.676], [3.257, 6.273, 16.812], [4.524, 2.376, 5.939], [1.084, 0.961, 5.708], [5.212, 10.276, 5.623], [9.383, 9.387, 5.819], [7.068, 8.709, 10.768], [8.674, 5.48, 11.245], [4.236, 1.02, 10.465], [1.238, 4.073, 5.805], [2.177, 0.593, 8.418], [4.113, 4.438, 7.596], [0.292, 8.201, 14.128], [6.049, 7.687, 5.608], [3.024, 6.581, 11.187], [2.629, 0.649, 5.227], [8.194, 9.547, 9.89], [5.443, 0.723, 11.486], [6.734, 9.429, 7.609], [9.28, 9.691, 7.424], [1.032, 0.646, 7.295], [8.112, 3.396, 9.78], [9.788, 3.062, 11.86], [1.653, 6.282, 8.931], [10.432, 10.447, 5.126], [4.257, 4.004, 6.039], [0.732, 1.827, 13.9], [3.086, 3.589, 14.618], [8.855, 6.786, 12.2], [8.586, 6.252, 13.683], [0.467, 5.274, 8.437], [9.65, 4.68, 16.383], [5.916, 9.683, 11.355], [7.612, 7.746, 15.63], [6.55, 6.152, 5.922], [5.319, 9.849, 23.995], [7.785, 8.43, 22.652], [2.769, 9.972, 24.108], [10.258, 6.126, 16.034], [4.006, 3.959, 18.124], [0.101, 1.316, 22.098], [10.39, 4.567, 19.816], [10.292, 10.0, 24.151], [9.621, 1.426, 23.798], [5.874, 10.104, 20.405], [10.512, 8.238, 22.093], [10.195, 0.391, 18.396], [9.388, 4.763, 23.666], [6.245, 7.967, 18.253], [1.208, 6.736, 20.303], [3.95, 6.426, 19.823], [5.851, 2.814, 16.328], [0.03, 4.823, 21.941], [2.88, 6.63, 24.036], [7.809, 4.578, 22.482], [4.863, 4.662, 20.072], [0.384, 3.089, 23.945], [8.254, 6.456, 24.126], [6.54, 10.034, 22.425], [8.708, 9.916, 20.446], [9.632, 2.675, 19.65], [5.262, 5.042, 22.018], [7.007, 5.832, 14.908], [5.348, 1.374, 22.19], [4.887, 1.286, 19.822], [4.024, 8.312, 23.547], [1.714, 3.085, 22.419], [1.052, 1.395, 19.635], [2.537, 8.339, 22.132], [1.425, 10.036, 22.502], [1.354, 4.996, 18.298], [4.076, 1.126, 23.799], [8.328, 0.978, 19.187], [4.915, 0.406, 17.766], [9.446, 8.105, 23.703], [0.194, 6.515, 24.007], [3.342, 0.978, 15.389], [2.614, 4.877, 22.192], [6.67, 4.648, 19.272], [5.601, 1.816, 24.807], [5.134, 8.209, 19.876], [3.449, 8.636, 18.715], [8.471, 3.035, 24.507], [6.75, 6.404, 22.609], [7.54, 6.462, 18.698], [7.86, 0.946, 23.077], [2.086, 0.752, 11.867], [4.143, 5.013, 23.701], [2.351, 6.877, 18.649], [1.633, 1.953, 17.54], [2.98, 0.787, 19.289], [5.195, 8.31, 21.942], [3.3, 3.09, 23.87], [6.427, 0.272, 15.164], [6.716, 5.563, 16.926], [5.535, 5.968, 12.175], [5.372, 6.842, 23.983], [2.554, 1.221, 22.278], [1.507, 6.54, 22.438], [2.772, 1.826, 13.71], [4.19, 2.955, 20.572], [5.832, 4.368, 24.487], [1.456, 3.225, 20.369], [7.127, 3.571, 17.591], [4.898, 6.459, 14.726], [6.683, 9.31, 16.568], [6.661, 2.883, 23.568], [1.068, 9.982, 20.458], [4.719, 8.64, 16.282], [8.307, 4.248, 15.56], [6.124, 4.092, 13.936], [3.078, 2.996, 11.928], [9.199, 6.356, 19.985], [2.171, 6.163, 13.643], [4.956, 1.244, 12.954], [3.133, 10.299, 17.177], [9.916, 8.201, 16.099], [0.344, 3.608, 16.109], [6.623, 6.865, 20.505], [10.098, 8.46, 19.822], [8.977, 10.048, 15.856], [7.48, 10.315, 17.973], [6.625, 2.147, 19.152], [0.786, 9.403, 11.345], [0.909, 8.144, 17.978], [8.705, 1.792, 13.983], [1.045, 10.154, 16.15], [7.747, 7.964, 11.99], [10.233, 1.255, 16.259], [6.527, 2.139, 14.502], [3.933, 5.271, 12.738], [2.542, 3.899, 16.816], [8.554, 2.118, 17.157], [8.867, 7.972, 17.997], [9.085, 4.736, 17.945]]}, "run_times": ["melt and quench of 2 cells with the learned potential PET-MAD, 64 runs (172 atoms): 2,159 to 5,336 s each on 4 vCPUs (AMD EPYC, Intel Xeon).", "r²SCAN relaxation, 128 runs (172 atoms): 265 to 5,356 s each on 16 vCPUs (AMD EPYC, Intel Xeon).", "HSE06 single point, 4 runs (172 atoms): 489 to 1,378 s each on 16 vCPUs (AMD EPYC, Intel Xeon)."]}